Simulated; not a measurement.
{"formula": "Rb3NbBr6", "space_group": "P2_1/c", "property": "electric field gradients and quadrupole couplings", "method": {"name": "r²SCAN+rVV10", "program": "dft", "known_error": "In our tests on 74 crystals, none a known magnet or with a U, 83 quadrupole couplings lay typically 10% from the measured ones, but small ones can be far off, and in four salts with nearly degenerate d orbitals Fe's Mössbauer splittings were mostly 1.6 to 3 times too large."}, "notes": ["The gradients are for atoms at rest. Vzz is the tensor's principal value of largest size. A coupling is the size of eQVzz/h, for the isotope's tabulated quadrupole moment Q (Stone, IAEA, INDC(NDS)-0833, 2021). A site's number counts its element's sites in the structure's order.", "The gradients are those of the magnetic state, whose order, uneven filling of the orbitals or slight distortion can give a site a gradient or an asymmetry that the structure's symmetry forbids. Where it makes a site's atoms differ, the largest is given. An NQR line leaves out the hyperfine field of that order, which would split it.", "The remaining notes are on the crystal's structure and ground state.", "Without a U, the gap in r²SCAN+rVV10 of a compound with moments on an open d shell can be several times too narrow.", "r²SCAN+rVV10 can choose the wrong magnetic order, or give one to a crystal that really has none."], "caution": "The crystal's structure or ground state is in some doubt; see the notes after the results.", "values": {"sites": {"Rb1": {"Vzz_1e21_V_per_m2": 1.59, "asymmetry": 0.2, "isotope": "87Rb", "quadrupole_coupling_size_MHz": 5.13, "highest_NQR_line_MHz": 2.58}, "Rb2": {"Vzz_1e21_V_per_m2": -2.47, "asymmetry": 0.54, "isotope": "87Rb", "quadrupole_coupling_size_MHz": 7.99, "highest_NQR_line_MHz": 4.18}, "Nb": {"Vzz_1e21_V_per_m2": -12.9, "asymmetry": 0.39, "isotope": "93Nb", "quadrupole_coupling_size_MHz": 100, "highest_NQR_line_MHz": 16.5}, "Br1": {"Vzz_1e21_V_per_m2": 16.7, "asymmetry": 0.12, "Vzz_axis": "towards a neighbouring Nb", "isotope": "79Br", "quadrupole_coupling_size_MHz": 124, "highest_NQR_line_MHz": 62.4}, "Br2": {"Vzz_1e21_V_per_m2": 16.5, "asymmetry": 0.1, "Vzz_axis": "towards a neighbouring Nb", "isotope": "79Br", "quadrupole_coupling_size_MHz": 123, "highest_NQR_line_MHz": 61.7}, "Br3": {"Vzz_1e21_V_per_m2": 17.1, "asymmetry": 0.16, "Vzz_axis": "towards a neighbouring Nb", "isotope": "79Br", "quadrupole_coupling_size_MHz": 128, "highest_NQR_line_MHz": 64.2}}}, "structure": {"cell": {"a": 7.52, "b": 8.43, "c": 13.545, "beta": 123.33}, "sites": [["Rb", "2a", 0, 0, 0], ["Rb", "4e", 0.298, 0.094, 0.7579], ["Nb", "2d", 0.5, 0, 0.5], ["Br", "4e", 0.1701, 0.0282, 0.2794], ["Br", "4e", 0.2536, 0.6567, 0.0513], ["Br", "4e", 0.4078, 0.2228, 0.0558]], "relaxed_in": "r²SCAN+rVV10", "starting_structure": "a calculated one from the Alexandria database"}, "ground_state": {"method": "r²SCAN+rVV10", "program": "dft", "energy_above_hull_meV_per_atom": 44, "magnetic_order": "antiferromagnetic", "kind_of_order_is_decided_in_this_method": false}, "notes_on_the_results": {"notes": ["By Löwdin's projections, Br1's p orbital along the axis of Vzz holds 1.75 electrons, and the two across it 1.91 each on average; Br2's p orbital along the axis of Vzz holds 1.75 electrons, and the two across it 1.92 each on average; Br3's p orbital along the axis of Vzz holds 1.75 electrons, and the two across it 1.91 each on average. These counts move charge from anions to cations, so they compare only between sites with like neighbours, and to about 0.03 electron. In our tests an imbalance of under 0.2 electron followed the gradient poorly.", "The remaining notes are on the crystal's structure and ground state.", "The magnetic order is undecided, since the lowest states are too close to rank with confidence. The spins lie 7.5 Å or more apart and hardly couple, so they would be paramagnetic at all but the lowest temperatures.", "The gap depends on the order: in r²SCAN+rVV10 and on the same k-points, another state, with a net moment of 2.0 μB per formula unit, has a gap that is 0.09 eV narrower."]}, "run_times": {"this_property": ["r²SCAN+rVV10 single point with electric field gradients (20 atoms, 60 k-points, spin-polarised): 2.3 min on 16 vCPUs (Intel Xeon).", "r²SCAN+rVV10 single point (20 atoms, 60 k-points, spin-polarised): 3.3 min on 16 vCPUs (Intel Xeon).", "Together these used 90 vCPU-minutes."]}}